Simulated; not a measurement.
{"formula": "CaAg2Ga2", "space_group": "I4/mmm", "property": "orbital make-up of the electronic states", "method": {"name": "r²SCAN, with Löwdin's projections of the states", "program": "our DFT code", "known_error": "In our tests on 61 crystals, our DFT code and VASP agreed within 0.05 eV on a centre and 1 point on a share nine times in ten, but another choice of orbitals often changes a share by 10 to 60% of itself, and typically moves a centre by 0.1 eV, or by 0.3 for an early metal's d and 0.7 for a metal's p."}, "notes": ["Our DFT code projects the states on free atoms' orbitals, made orthogonal by Löwdin's method, and our own script averages over energy, so counts and shares are approximate.", "A shell's centre is the mean energy of the middle 80% of its filled states, over all its element's atoms, and its marks are the means around their 10% and 90% points. Its count includes its share of the bonds, so a formally empty shell has one too.", "Energies are from the Fermi level, and states are counted down to −12 eV, or −17 for Ga 4s and Ga 4p. A shell may have gaps between its marks, so its centre is a mean and needn't be a level. Weight in a distant band can pull a mark far out, and the centre too.", "Densities of states are of both spins, and are converged to about 5%, except beside narrow peaks and in dips. Those at the Fermi level are averaged over about 0.1 eV, so beside a steep edge they take in its tail.", "The rest of the states lies in shells that aren't named, such as most elements' outer s, or in no orbital, as between the atoms. Most metals' empty p shells aren't projected on, so their neighbours' counts and shares take in part of that weight.", "The empty d shell of Ca is projected on for the shares, and not for the counts.", "The d shell of Ca is wide enough to take in part of the neighbours' states, so its weight at the Fermi level can be too high."], "values": {"filled_shells": {"Ag 4d": {"electrons_per_atom": 9.7, "centre_eV": -5.21, "lower_mark_eV": -6.1, "upper_mark_eV": -4.3}, "Ga 4s": {"electrons_per_atom": 1.4, "centre_eV": -6.56, "lower_mark_eV": -8.6, "upper_mark_eV": -1.7}, "Ga 4p": {"electrons_per_atom": 2.7, "centre_eV": -2.54, "lower_mark_eV": -6.2, "upper_mark_eV": -0.3}}, "states_at_the_fermi_level_per_eV_per_atom": 0.48, "mean_states_per_eV_per_atom_in_ranges_from_the_fermi_level": {"−1.5 to 0 eV": 0.42, "−0.3 to 0 eV": 0.5, "0 to 0.3 eV": 0.45, "0 to 1.5 eV": 0.35}, "shares_at_the_fermi_level_percent": {"Ga 4p": 57, "Ca 3d": 21, "Ag 4d": 7, "Ga 4s": 5, "the rest": 10}, "states_at_the_fermi_level_per_eV_per_atom_of_its_element": {"Ca 3d": 0.51, "Ag 4d": 0.082, "Ga 4s": 0.057, "Ga 4p": 0.69}}, "structure": {"cell": {"a": 4.388, "c": 10.631}, "sites": [["Ca", "2a", 0, 0, 0], ["Ag", "4d", 0, 0.5, 0.25], ["Ga", "4e", 0, 0, 0.3839]], "relaxed_in": "r²SCAN", "starting_structure": "a calculated one from the Open Quantum Materials Database"}, "ground_state": {"method": "r²SCAN", "program": "our DFT code", "energy_above_hull_meV_per_atom": 49, "magnetic_order": "none"}, "notes_on_the_results": {"notes": ["Within 1.5 eV of the Fermi level the density of states, per eV and atom and averaged over about 0.1 eV, is highest (0.51) at −0.15 eV. Within 1.5 eV of the Fermi level it is lowest (0.28) at +1.10 eV."]}, "run_times": {"this_property": ["Our DFT code, r²SCAN single point with density of states, 2 runs (5 atoms, 9×9×9 k-mesh, 16×16×16 k-mesh for the density of states): 27 to 28 s each on 4 vCPUs (AMD EPYC).", "Of these, the runs added for the analysis of the shells (methods run: r²SCAN) used 1.9 vCPU-minutes.", "Of these, the runs added for the analysis of the Fermi level (methods run: r²SCAN) used 1.8 vCPU-minutes.", "A calculation may also rest on runs that weren't added for it."]}}